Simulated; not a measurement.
{"material": "amorphous Zr₂₈Hf₂₇La₂₃Ti₂₂ oxide", "nominal_atomic_percent": {"Hf": 9.36, "La": 7.97, "O": 65.34, "Ti": 7.63, "Zr": 9.71}, "how_its_cells_were_made": "The learned potential PET-MAD-S 1.6 cooled 6 melts of about 100 atoms (starting temperature 4200 to 4500 K) at 94 to 280 K/ps, with its pressure corrected to DFT's, to 45% of their starting temperature, and then to 300 K in a few ps. VASP, in r²SCAN+rVV10 without spin, then relaxed each glass's atoms and volume at 0 K. Springs kept the hot anions from pairing. So fast a quench leaves more disorder than a real glass has, and the composition may really crystallise or unmix.", "cell": "Number 1 of 6. One cell's values scatter about the glass's.", "atoms_in_the_cell": {"Hf": 9, "La": 8, "O": 66, "Ti": 8, "Zr": 10}, "structure": {"method": "A learned potential's quench, last relaxed in r²SCAN+rVV10 by our DFT code.", "cubic_cell_side_angstrom": 10.949, "positions_angstrom": {"Hf": [[8.83, 3.97, 9.51], [1.47, 9.53, 2.84], [1.49, 9.89, 9.96], [2.67, 1.95, 9.2], [4.97, 10.87, 4.01], [4.78, 2.35, 6.17], [10.51, 5.66, 0.65], [6.31, 5.45, 0.96], [5.36, 2.96, 3.01]], "La": [[0.2, 9.78, 6.76], [7.48, 8.74, 4.87], [2.95, 6.36, 2.29], [1.29, 6.54, 8.21], [4.46, 10.02, 7.47], [8.98, 5.94, 6.77], [5.29, 5.67, 7.98], [0.39, 2.0, 0.84]], "O": [[6.76, 6.67, 2.81], [8.53, 8.83, 2.44], [3.59, 2.95, 4.15], [8.21, 9.01, 10.87], [5.36, 9.65, 0.48], [6.64, 7.16, 10.65], [9.27, 2.11, 2.28], [5.02, 4.81, 10.53], [0.85, 1.97, 3.22], [6.62, 6.53, 5.79], [7.51, 0.39, 0.75], [9.42, 3.41, 7.63], [6.17, 9.61, 3.1], [2.52, 8.88, 6.69], [2.53, 2.71, 6.38], [3.21, 4.04, 8.72], [3.26, 6.59, 9.68], [1.57, 5.59, 0.47], [7.55, 5.39, 8.62], [8.72, 2.12, 4.81], [0.24, 7.23, 6.1], [7.04, 3.46, 1.78], [3.75, 0.54, 5.55], [9.22, 1.73, 10.36], [0.22, 1.61, 5.84], [4.58, 1.45, 10.4], [6.8, 4.18, 4.19], [7.08, 2.9, 10.08], [5.91, 1.71, 4.56], [0.62, 8.63, 8.75], [4.71, 8.94, 5.17], [0.8, 2.6, 8.79], [6.51, 10.66, 6.03], [4.84, 7.21, 1.23], [9.17, 10.5, 5.2], [6.57, 2.34, 7.29], [4.78, 4.31, 6.12], [8.59, 7.97, 8.26], [2.5, 3.15, 0.07], [9.19, 0.17, 7.86], [8.29, 5.37, 0.21], [9.78, 4.71, 4.94], [3.54, 9.66, 9.7], [1.6, 5.29, 4.01], [2.14, 0.72, 10.9], [9.07, 7.23, 4.71], [3.18, 10.74, 2.95], [4.13, 6.25, 4.39], [10.33, 3.83, 10.9], [10.51, 10.31, 10.72], [5.3, 7.99, 8.36], [5.04, 1.18, 2.18], [2.27, 9.25, 0.97], [2.19, 8.02, 3.94], [3.14, 6.33, 6.68], [6.71, 0.17, 8.99], [0.15, 7.86, 2.42], [0.92, 4.64, 6.75], [10.01, 5.77, 9.21], [4.33, 1.53, 7.99], [1.79, 0.18, 8.38], [10.04, 7.52, 0.06], [4.81, 4.76, 2.33], [1.0, 10.58, 4.57], [10.68, 10.5, 2.3], [9.97, 5.21, 2.5]], "Ti": [[3.17, 4.7, 10.38], [7.97, 2.03, 0.81], [0.23, 3.0, 7.16], [3.29, 7.84, 5.44], [8.47, 7.14, 9.79], [9.84, 8.99, 1.26], [5.94, 1.74, 9.14], [5.94, 5.83, 4.28]], "Zr": [[4.58, 8.02, 10.23], [2.07, 1.49, 4.76], [3.93, 0.04, 0.82], [8.73, 3.81, 3.55], [8.66, 10.76, 9.81], [2.73, 4.67, 5.55], [7.98, 1.0, 6.43], [10.81, 6.5, 4.15], [6.73, 8.56, 1.46], [10.15, 0.84, 3.95]]}}, "density": {"method": "The volume that VASP's r²SCAN+rVV10 gave after the learned potential's quench.", "known_error": "It was 4% from the measured density (root mean square) in 45 oxide glasses and dense films.", "g_per_cm3": 6.41}, "thermal_conductivity": {"method": "Calculated by the harmonic theory of Allen and Feldman, in r²SCAN+rVV10 without spin, by our plane-wave PAW DFT code. That relaxed the cell's atoms again at its volume, to 0.003 eV/Å, and found its force constants by perturbation theory, at 500 eV and Γ. They were interpolated to 4×4×4 wavevectors, with the long-ranged forces of the Born charges. A mode's diffusivity sums its couplings to the others by the heat flux, and we gave that sum's delta function a Gaussian's standard deviation of 1.1 meV, which is four spacings of the lower half of the modes. The modes have Bose–Einstein statistics, and the structure is frozen at every temperature. Anharmonicity, the long free paths of sound waves, any electrons' heat and a film's interfaces are left out.", "known_error": "It usually reads low, and it failed its check on films. For about 55 bulk oxide glasses at room temperature, it gave a median 0.8 of the measured value, and 0.65 to 1.1 for eight in ten. About a quarter of those were measured as diffusivities, which we multiplied by our own heat capacities. For 19 oxide and nitride films the median was 0.8 too, but that range was 0.5 to 1.6, and it predicted the changes between one laboratory's films no better than assuming none. In–Zn and In–Ga–Zn oxides read 0.45 to 0.75, and no oxide of Hf or Zr could be checked. Other temperatures are nearly unchecked, and the cold values can be much lower still, as Si₃N₄'s was at 100 K.", "at_300_k_w_per_m_k": 0.877, "along_x_y_and_z_at_300_k_w_per_m_k": [0.905, 0.834, 0.891], "by_temperature_w_per_m_k": {"100 K": 0.423, "150 K": 0.594, "200 K": 0.721, "250 K": 0.812, "300 K": 0.877, "400 K": 0.958, "500 K": 1.0, "600 K": 1.03}}, "dielectric_response": {"method": "Perturbation theory in r²SCAN+rVV10 by our DFT code, on a shifted 2×2×2 mesh, with the ions' part from the harmonic modes at Γ. One soft mode can dominate that part in a cell.", "known_error": "These weren't themselves checked against measurements. In 356 oxide cells both constants were a median 2% above those of a method in VASP, whose static constant erred by about 25% against measured oxides. That one was 1.6 to 1.8 times too high for five of nine films with much La or Zr, and only 0.4 to 0.6 of the four highest measured constants, those of Nb₂O₅, SrTa₂O₆, LaLuO₃ and a bismuth borate.", "electronic_dielectric_constant": 4.59, "static_dielectric_constant": 23.6, "mean_born_charges_e": {"Hf": 4.98, "La": 4.36, "O": -2.51, "Ti": 4.38, "Zr": 5.1}}, "notes_on_the_results": {"remarks": ["1 of the 6 melts showed Bragg peaks at first, and ended amorphous only when cooled again, faster."]}, "run_times": ["r²SCAN+rVV10 relaxation, perturbation theory with a field and Allen–Feldman sums in our DFT code (101 atoms): 796 s on 16 vCPUs (AMD EPYC)."]}